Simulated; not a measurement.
{"material": "amorphous SiO₂/largely crystalline HfO₂ with an oxide layer of Rb", "family": "dipole layers between amorphous silica and largely crystalline hafnia", "design": {"dopant": "Rb", "codopant": null, "share": 50}, "added_cations_1e14_per_cm2": {"Rb": 7.26}, "method": "Learned potentials made this structure. NEP89 quenched the two films, and PET-MAD relaxed them, and then, with every mass set to 25 u, melted the middle of the stack at 5000 K, held it at 3200 K for 4.5 ps, cooled it to 1400 K in 9 ps and then to 100 K, and relaxed it. r²SCAN at 500 eV (PAW, Γ point, dipole correction) then relaxed it for up to 12 steps, towards 0.12 eV/Å. Atoms tagged 0 stayed where the potentials put them, and those tagged 2 moved as one body. The undoped stacks' and crystalline oxides' values were calculated beforehand in the DFT code, with the same PAW files. A threshold shift is the vacuum step of a blank, which is the same stack with a layer of HfO₂, less this stack's.", "check_against_measurements": "This method missed its check: for six elements, differences between mean shifts were 0.32 V off, where 0.25 was allowed and predicting no change gives 0.44. That supports a large change's direction, and not its size. The other quantities are unchecked. No measured shift was compared for Rb.", "limits": "There is no silicon channel, gate metal or fixed charge, and the layer was put at the interface by hand. The potentials have no explicit long-range electrostatics. PET-MAD's energies favour large dipoles more than r²SCAN's do, so it probably exaggerates differences between layers. The slab's free faces can set its gap. The melt's height is fixed by an assumed volume for each oxide, which the added thickness mostly repeats.", "note": "This is one small glass. Its step scatters from glass to glass by 0.6 to 1.2 V, depending on the layer, so only the mean of many is a prediction. A state's shares are as the DFT code divides it among the atoms, and another division would give other shares.", "zero_of_the_shifts": "The blank only adds HfO₂ to HfO₂, which should shift nothing, yet its vacuum step lies 0.26 ± 0.05 V from that of the stack with no layer, for an unknown cause. So the zero of these shifts is unsure by about that much, and those from the blank were mostly more negative than the measured ones.", "threshold_shift_of_all_cells_V": {"mean": -2.166, "standard_error": 0.126, "cells": 112, "mean_from_the_stack_with_no_layer": -1.906}, "r2SCAN": {"vacuum_step_hafnia_less_silica_eV": -0.612, "slab_gap_eV": 3.345, "highest_filled_state_shares": {"Si": 0.0, "O": 0.93, "Hf": 0.04, "Rb": 0.02}, "lowest_empty_state_shares": {"Si": 0.0, "O": 0.41, "Hf": 0.59, "Rb": 0.0}, "threshold_shift_V": -0.548, "largest_force_left_eV_per_angstrom": 0.168, "dopants": {"Rb": {"effective_coordination_number": 4.83, "oxygen_bond_angstrom": 2.891, "share_of_its_oxygens_on_Si": 0.67, "share_of_its_oxygens_on_Hf": 0.5}}, "Si_O_Si_bridges": 43, "oxygens_on_one_Si": 10, "O_O_bonds": 0}, "structure_from_the_learned_potentials": {"cell_angstrom": [10.5, 10.5, 30.0], "elements": "Si Si O O Si O Si O Si Si O O O O O O Si O O Si O O Si O O O O O Si O O O O Si O O Si Si O O Si O Si Si O O Si Si O O O O O O Si O O O O O O O Si O O Si O Si Si O O Si O O O O O O Hf O Hf O O O Hf O O O O O O O Hf O O Hf O O O Hf O Hf Hf Hf Hf O Hf O Hf Hf O Hf O O O O O Hf O O Hf Hf O O Hf Hf O O O O O O O O O Hf Hf O O O Hf O Hf Hf Rb Rb O Rb O O Rb Rb Rb Rb Rb O", "tags": "010100001110000111011110010011111110011000011100010101100011100111101110222111122111211111221222111121221221211221212112212121111211122211211112111111111111", "positions_angstrom": [[4.026, 0.804, 6.261], [9.268, 2.53, 11.457], [7.85, 9.579, 5.415], [7.517, 6.351, 10.262], [6.425, 9.243, 6.173], [7.815, 1.216, 8.629], [9.622, 6.257, 6.09], [5.628, 2.714, 8.908], [4.844, 8.201, 10.674], [1.557, 3.187, 10.298], [5.248, 3.104, 18.422], [0.784, 2.546, 5.57], [5.471, 4.987, 5.621], [0.204, 5.222, 5.39], [9.85, 6.064, 7.709], [5.386, 7.621, 9.267], [7.042, 2.225, 9.657], [1.902, 9.554, 9.334], [6.724, 6.075, 7.682], [6.288, 6.275, 9.223], [9.237, 1.029, 10.872], [3.138, 3.749, 10.206], [5.88, 4.335, 17.506], [9.876, 7.841, 5.743], [8.093, 5.905, 5.581], [5.022, 9.81, 10.794], [2.8, 4.302, 5.509], [1.184, 4.244, 7.583], [7.325, 6.769, 11.856], [8.215, 3.218, 10.286], [1.399, 6.679, 9.059], [1.872, 1.772, 9.589], [6.34, 1.574, 10.969], [4.512, 3.912, 9.233], [5.363, 5.096, 9.903], [3.598, 0.368, 7.794], [8.024, 10.09, 8.538], [1.792, 8.014, 9.99], [5.821, 7.581, 11.847], [4.524, 2.376, 6.105], [1.084, 0.961, 5.873], [5.212, 10.276, 5.789], [9.383, 9.387, 5.985], [8.67, 10.13, 11.427], [8.799, 2.725, 12.933], [7.479, 4.582, 17.768], [1.238, 4.073, 5.971], [2.177, 0.593, 8.583], [4.113, 4.438, 7.762], [5.321, 0.071, 15.594], [6.049, 7.687, 5.774], [3.265, 7.789, 10.746], [2.629, 0.649, 5.393], [8.667, 7.712, 12.064], [4.2, 0.321, 14.424], [6.734, 9.429, 7.775], [9.28, 9.691, 7.59], [1.032, 0.646, 7.461], [0.482, 4.38, 9.906], [3.145, 9.692, 14.14], [0.722, 7.904, 11.222], [10.432, 10.447, 5.292], [4.257, 4.004, 6.205], [7.29, 10.149, 12.307], [7.316, 5.746, 13.032], [10.205, 8.162, 12.49], [8.249, 9.43, 10.0], [0.467, 5.274, 8.603], [5.871, 0.27, 11.783], [0.205, 7.63, 13.876], [9.898, 9.771, 12.435], [6.55, 6.152, 6.088], [5.53, 9.767, 23.896], [7.996, 8.348, 22.554], [2.98, 9.891, 24.009], [1.629, 10.044, 20.282], [6.57, 1.09, 17.728], [0.123, 1.071, 21.948], [2.011, 4.004, 16.526], [0.003, 9.918, 24.052], [9.832, 1.344, 23.7], [5.148, 5.55, 18.35], [0.227, 8.231, 21.949], [1.338, 2.756, 20.36], [9.599, 4.682, 23.567], [8.9, 10.111, 16.522], [9.577, 6.059, 19.557], [1.546, 6.611, 20.26], [9.49, 9.63, 19.487], [0.322, 4.77, 21.94], [3.091, 6.548, 23.937], [8.02, 4.496, 22.383], [2.522, 1.394, 19.214], [0.595, 3.007, 23.846], [8.465, 6.374, 24.027], [6.751, 9.952, 22.326], [1.288, 7.89, 18.023], [5.011, 0.754, 13.029], [5.281, 5.144, 21.868], [4.564, 4.309, 20.106], [5.56, 1.292, 22.091], [4.758, 1.662, 16.799], [4.235, 8.23, 23.448], [1.925, 3.003, 22.32], [7.948, 10.114, 18.132], [2.748, 8.257, 22.034], [1.636, 9.954, 22.403], [3.605, 1.726, 15.033], [4.287, 1.044, 23.7], [9.997, 1.402, 19.95], [4.088, 7.917, 19.043], [9.657, 8.023, 23.604], [0.405, 6.434, 23.908], [5.506, 8.172, 21.809], [2.825, 4.795, 22.093], [0.628, 1.189, 18.398], [5.812, 1.734, 24.708], [8.011, 4.761, 19.708], [0.986, 3.634, 15.021], [8.682, 2.954, 24.408], [6.961, 6.322, 22.51], [0.64, 4.727, 19.697], [8.07, 0.864, 22.978], [2.886, 5.829, 16.444], [4.354, 4.931, 23.602], [0.516, 8.415, 19.754], [6.374, 9.964, 20.266], [2.788, 4.798, 19.196], [6.543, 3.439, 20.41], [3.511, 3.008, 23.771], [8.056, 1.254, 19.685], [7.025, 8.356, 18.084], [0.569, 4.581, 17.72], [5.583, 6.76, 23.884], [2.765, 1.139, 22.179], [1.718, 6.458, 22.339], [5.956, 1.528, 19.718], [2.841, 2.379, 17.467], [6.043, 4.287, 24.388], [9.484, 3.417, 19.849], [5.904, 8.03, 19.674], [4.267, 0.605, 18.631], [2.868, 6.613, 18.27], [6.872, 2.801, 23.469], [9.483, 6.667, 16.668], [8.912, 2.5, 15.951], [7.019, 6.443, 20.441], [7.208, 8.729, 14.796], [5.515, 3.655, 16.093], [3.901, 2.515, 20.413], [1.068, 9.715, 16.068], [1.19, 1.262, 13.575], [3.019, 7.058, 13.749], [10.107, 5.054, 13.187], [6.024, 3.49, 13.317], [0.523, 2.769, 11.509]]}, "structure_after_r2SCAN": {"cell_angstrom": [10.5, 10.5, 30.0], "elements": "Si Si O O Si O Si O Si Si O O O O O O Si O O Si O O Si O O O O O Si O O O O Si O O Si Si O O Si O Si Si O O Si Si O O O O O O Si O O O O O O O Si O O Si O Si Si O O Si O O O O O O Hf O Hf O O O Hf O O O O O O O Hf O O Hf O O O Hf O Hf Hf Hf Hf O Hf O Hf Hf O Hf O O O O O Hf O O Hf Hf O O Hf Hf O O O O O O O O O Hf Hf O O O Hf O Hf Hf Rb Rb O Rb O O Rb Rb Rb Rb Rb O", "tags": "010100001110000111011110010011111110011000011100010101100011100111101110222111122111211111221222111121221221211221212112212121111211122211211112111111111111", "positions_angstrom": [[4.026, 0.804, 6.261], [9.286, 2.5, 11.513], [7.85, 9.579, 5.415], [7.494, 6.254, 10.246], [6.425, 9.243, 6.173], [7.815, 1.216, 8.629], [9.622, 6.257, 6.09], [5.628, 2.714, 8.908], [4.847, 8.162, 10.68], [1.527, 3.177, 10.306], [5.95, 2.124, 18.751], [0.784, 2.546, 5.57], [5.471, 4.987, 5.621], [0.204, 5.222, 5.39], [9.85, 6.064, 7.709], [5.4, 7.63, 9.26], [7.028, 2.2, 9.681], [1.943, 9.538, 9.291], [6.724, 6.075, 7.682], [6.263, 6.257, 9.213], [9.325, 0.968, 10.983], [3.111, 3.726, 10.191], [6.615, 3.363, 17.865], [9.876, 7.841, 5.743], [8.093, 5.905, 5.581], [4.994, 9.764, 10.88], [2.8, 4.302, 5.509], [1.184, 4.244, 7.583], [7.289, 6.601, 11.851], [8.225, 3.141, 10.333], [1.457, 6.634, 8.998], [1.834, 1.744, 9.614], [6.324, 1.505, 10.969], [4.492, 3.902, 9.235], [5.301, 5.113, 9.894], [3.598, 0.368, 7.794], [8.024, 10.09, 8.538], [1.812, 7.989, 9.916], [5.819, 7.5, 11.828], [4.524, 2.376, 6.105], [1.084, 0.961, 5.873], [5.212, 10.276, 5.789], [9.383, 9.387, 5.985], [8.676, 10.078, 11.456], [8.8, 2.662, 12.984], [8.197, 3.565, 18.185], [1.238, 4.073, 5.971], [2.177, 0.593, 8.583], [4.113, 4.438, 7.762], [5.5, -0.393, 15.51], [6.049, 7.687, 5.774], [3.259, 7.76, 10.728], [2.629, 0.649, 5.393], [8.695, 7.422, 12.085], [4.332, 0.204, 14.516], [6.734, 9.429, 7.775], [9.28, 9.691, 7.59], [1.032, 0.646, 7.461], [0.445, 4.352, 9.885], [3.184, 9.673, 14.218], [0.649, 7.914, 11.033], [10.432, 10.447, 5.292], [4.257, 4.004, 6.205], [7.294, 10.081, 12.337], [7.146, 5.596, 13.036], [10.224, 7.938, 12.379], [8.243, 9.43, 10.008], [0.467, 5.274, 8.603], [5.881, 0.225, 11.834], [0.424, 7.341, 13.646], [9.819, 9.537, 12.473], [6.55, 6.152, 6.088], [6.148, 8.738, 24.182], [8.613, 7.318, 22.839], [3.598, 8.861, 24.295], [2.236, 9.053, 20.56], [7.093, -0.001, 17.919], [0.723, 0.054, 22.224], [2.678, 2.953, 16.506], [0.621, 8.889, 24.338], [10.449, 0.315, 23.985], [5.842, 4.56, 18.664], [0.842, 7.216, 22.233], [1.987, 1.725, 20.643], [10.216, 3.652, 23.852], [9.382, 9.099, 16.763], [10.202, 4.975, 19.901], [2.126, 5.591, 20.544], [10.124, 8.571, 19.693], [0.942, 3.724, 22.235], [3.709, 5.519, 24.222], [8.637, 3.467, 22.668], [3.148, 0.392, 19.504], [1.213, 1.978, 24.131], [9.082, 5.344, 24.313], [7.369, 8.923, 22.612], [1.891, 6.882, 18.251], [5.045, 0.724, 13.101], [5.92, 4.096, 22.174], [5.218, 3.286, 20.416], [6.177, 0.262, 22.376], [5.355, 0.824, 17.121], [4.852, 7.201, 23.733], [2.542, 1.974, 22.606], [8.501, 9.067, 18.415], [3.365, 7.228, 22.319], [2.254, 8.924, 22.688], [3.962, 1.592, 15.325], [4.904, 0.015, 23.986], [10.629, 0.32, 20.197], [4.634, 6.81, 19.267], [10.274, 6.994, 23.89], [1.022, 5.404, 24.194], [6.098, 7.144, 22.081], [3.443, 3.766, 22.378], [1.255, 0.172, 18.64], [6.43, 0.705, 24.993], [8.686, 3.668, 20.146], [1.236, 2.838, 15.314], [9.3, 1.924, 24.694], [7.578, 5.293, 22.795], [1.31, 3.688, 19.959], [8.688, -0.166, 23.264], [3.602, 4.752, 16.592], [4.972, 3.902, 23.887], [1.186, 7.393, 20.012], [6.986, 8.917, 20.54], [3.497, 3.83, 19.606], [7.199, 2.334, 20.786], [4.128, 1.979, 24.056], [8.677, 0.221, 19.853], [7.581, 7.304, 18.386], [1.516, 3.795, 18.008], [6.201, 5.731, 24.169], [3.382, 0.11, 22.464], [2.336, 5.428, 22.624], [6.56, 0.474, 20.034], [3.454, 1.437, 17.8], [6.66, 3.257, 24.673], [10.166, 2.336, 20.07], [6.442, 6.938, 19.948], [4.888, -0.363, 18.904], [3.411, 5.494, 18.443], [7.49, 1.772, 23.754], [9.87, 5.76, 17.258], [9.322, 1.544, 16.329], [7.632, 5.401, 20.734], [7.554, 8.309, 14.834], [6.336, 2.677, 16.438], [4.562, 1.484, 20.7], [1.506, 8.941, 16.335], [1.222, 0.86, 13.372], [3.237, 7.002, 13.651], [10.141, 4.723, 13.889], [6.146, 3.295, 13.712], [0.53, 2.791, 11.559]]}, "run_times": ["melt and quench of 2 cells with the learned potential PET-MAD, 64 runs (156 atoms): 2,021 to 5,232 s each on 4 vCPUs (AMD EPYC, Intel Xeon).", "r²SCAN relaxation, 121 runs (156 atoms): 140 to 1,164 s each on 16 vCPUs (AMD EPYC, Intel Xeon).", "HSE06 single point, 4 runs (156 atoms): 389 to 1,005 s each on 16 vCPUs (AMD EPYC, Intel Xeon)."]}